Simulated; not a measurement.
{"film": "amorphous In–Ga–Zn oxide (In:Ga:Zn = 1:3:2)", "defect": "one F in place of an O", "series": "F atoms in place of O in amorphous In–Ga–Zn oxide (In:Ga:Zn = 1:3:2), from site to site", "method": "Plane-wave PAW DFT in our DFT code, at the one k-point (¼, ¼, ¼) and at the film's own fixed lattice. r²SCAN found the structures, with the middle of a smooth cutoff at 330 eV in the searches and then at 540 eV. HSE06, DD-PBE0 and HISS are single points at those structures, at 510 eV. DD-PBE0 has 1/ε∞ = 0.294 of exact exchange, by the film's calculated ε∞, and HISS is a double range-separated hybrid. An even number of electrons was relaxed without spin, and then tested for a lower magnetic state in r²SCAN, but not in the hybrids. \"HSE06, relaxed\" is no single point, but has each structure converged again in HSE06. At each charge DFT relaxed starting structures about the site. Where a first round of those gave a form of the wanted sort, with an even number of electrons, a learned potential proposed more. The lowest form of that sort was taken, which needn't be the lowest in the cell. Where hops were searched, it then settled, step by step, into any lower minimum that it reaches with its charge kept, either over less than 0.2 eV or, if that minimum is no hop away, by a way no higher than its lowest hop. The film wasn't annealed about it. At +1 it's the ion F⁻ at the chosen O's site, or within 2.5 Å of it. At −1, r²SCAN searched for a form that traps two further electrons on metals, of which one lies within 4.2 Å of that site or of the ion. Where there is none, or the level (+1/−1) lies over the conduction edge, it's a shallow donor as far as this search shows, and any such trap is at most metastable. Its starts had the ion at or beside its site, so that form and level are for an ion that has had no time to diffuse away. Parting into a neutral vacancy and a distant ion is often lower, and is estimated apart, where both were calculated. That adds the vacancy's formation energy to that of the added ion that is its cell's lowest in r²SCAN, with no interaction or barrier. Charge 0 wasn't searched, since all three traps of one electron that we tested gave it to the band in a larger cell. A formation energy has the Fermi level at the same method's conduction edge, counts F from ½F₂ and O from ½O₂ at rest, and has Kumagai and Oba's correction for a charge's images. A level (q/q′) is the Fermi level at which those charges' lowest forms tie. Unless they say otherwise, levels are counted from the same method's conduction edge in the perfect cell, with its atoms at rest, so a positive one is in the band. The valence edge is that cell's highest filled level, and a level under it means that the holes would rather be in the band. Two charges' forms may lie at different places, and what is calculated from both then includes the energy of that move. The edges are from a 2×2×2 mesh through Γ. Electrons that spread over more than a quarter of the atoms are the band's, and give no value. Atoms' charges and spins, lengths and harmonic wavenumbers are r²SCAN's, the last with all but the defect's own atoms held. A free energy adds the ideal gases, those atoms' modes and an O₂'s spin states, less the chosen O's three modes for each O of the film that those atoms include or replace, and no other change in the film's vibrations or edges. To see whether the glass itself had relaxed, each of r²SCAN's forms was undone and relaxed, which can miss a gain. A form one hop away wasn't, and may include one. It's the end of a hop that was recorded, and others may end lower. In, Ga and Zn count as bonded to O, F or N within 2.65, 2.35 and 2.5 Å, and to Cl within 0.35 more. Two anions are bonded within 2.1 Å, or 2.3 with Cl. A metal's count of O leaves out an added O₂. Its bond to O is broken or made if it passes that length by 0.15 Å on both sides. Coordinates are in Å from the middle of the defect's anions, or from the O that has most of a lone hole, as are a form's distances to the chosen site and to other forms. The film's change leaves out any atom that is added or taken out, with its bonds.", "film's_making": "The film is modelled by 8 cubic, periodic and stoichiometric cells of 168 atoms, with no surface and no hydrogen of their own. A learned potential cooled each from a melt, at 10 K/ps from 1,900 to 700 K, at no pressure. r²SCAN relaxed the cells to zero pressure, though a cube keeps a shear stress of about 1 GPa, and aged them: it put a vacancy (neutral, and +2) or a proton at each O, or a hydride beside each metal atom, relaxed, undid that and relaxed again, and kept any form that was over 0.04 eV lower with no O–O or metal–metal bond. A wider search can still find lower ones. A sputtered or ALD film isn't made so, and its structure may differ.", "known_errors": "At 30 sites of ten such defects in three compositions, r²SCAN's search was repeated with up to twice the starts and other random shakes. Of their 55 forms, 51 kept their energy within 0.05 eV. The other four differed by 0.3 to 0.5 eV (20 to 35% of r²SCAN's mean gap), two each way, so a search can miss a lower form. The two that fell were among the five traps beside F or Cl, so the level (+1/−1) may well be too high, there by 0.15 eV. In cells four times as large, relaxed again in r²SCAN at the lower cutoff and with no new search, 55 formation energies moved by 0.13 eV, and 39 levels by 0.12 (root mean squares; both about 9% of that gap). Those of charged added O, of two holes and of two trapped electrons moved by up to 0.5. At the same structures, 16 r²SCAN levels differed in VASP by 0.04 eV, and 47 formation energies by 0.08 (root mean squares; 3 and 6% of that gap). From each method's conduction edge, 27 two-electron levels of added O, and of N, F or Cl in an O's place, lay on average 0.60 eV higher in r²SCAN than in the RPA with G₀W₀'s edge, and 0.42 higher in HSE06 (20 and 14% of G₀W₀'s gap). DD-PBE0's and HISS's differed from the RPA's by 2 and 4% of it (root mean squares).", "lab_check": "No energy or level of this defect in an amorphous film was compared with a measurement, so those and their trends with composition are unchecked. In crystals, the enthalpies of making ZnF₂ and GaF₃ from their metals' oxides and F₂, with O₂ given off, were compared with measured ones, at 298 K and with r²SCAN's harmonic modes. HSE06's were 2.5% off (0.05 eV for each F; a root mean square), within our bar of 0.2 eV, r²SCAN's and DD-PBE0's 3%, and HISS's 6%. In crystalline In₂O₃ and ZnO, r²SCAN's search found no form that traps further electrons. That agrees with measured films of In₂O₃ and (Mg,Zn)O, in which F is a shallow donor, though most of their F gives no carrier. HSE06's gap of amorphous InGaZnO₄ is 21% under measured ones, and DD-PBE0's and HISS's are 8 to 9% over.", "cell": {"atoms": "In12 Ga36 Zn24 O96", "side_Å": 12.89, "film's_density_g/cm³": 5.48}, "site": "cell 5, site 78 (InGaZn2), an O that was chosen at random, apart from its cell's others", "that_O_in_the_perfect_film": {"its_metals_(and_how_many_O_each_has)": "Ga at 1.79 Å (4 O), Zn at 1.94 Å (4 O), Zn at 2.10 Å (5 O), In at 2.41 Å (6 O)", "Bader_charge_e": -1.31, "electron's_potential_energy_over_the_mean_at_O_eV": 0.16, "atoms_within_3.5_Å_of_it_xyz": "O 0.00 0.00 0.00; Ga -0.63 1.57 0.60; Zn -1.12 -1.28 -0.94; Zn 1.13 -1.41 1.05; In 2.11 0.89 -0.75; O 0.61 2.45 -0.55; O -0.05 -2.63 -0.02; O 2.49 0.11 1.18; O 0.00 1.91 2.32; O 2.47 -1.07 -1.46; O 0.38 -1.05 2.98; O -0.43 -1.59 -2.73; O -1.94 2.51 -0.36; O -2.98 -1.03 -0.52"}, "cell's_gap_eV": {"r²SCAN": 1.63, "HSE06": 2.81, "DD-PBE0": 3.96, "HISS": 3.77, "HSE06, relaxed": 2.85}, "calculated_static_permittivity_in_the_correction": 11.3, "charges": [{"charge": "+1", "starting_structures": "24", "it_is": "a fluoride ion", "its_anions": [{"atom": "F", "its_metals_(and_how_many_O_each_has)": "Ga at 1.81 Å (3 O), Zn at 2.10 Å (3 O), Zn at 2.37 Å (4 O)", "Bader_charge_e": -0.79}], "from_the_chosen_site_Å": 0.66, "film's_change": {"furthest_move": "In by 0.35 Å"}, "atoms_within_3.5_Å_xyz": "F 0.00 0.00 0.00; Ga -0.09 1.78 0.27; Zn -0.75 -1.41 -1.37; Zn 1.75 -1.42 0.72; O 0.52 -2.48 -0.44; O 1.23 2.31 -0.93; O -2.53 -0.92 -0.92; O 0.52 2.01 1.98; O 0.93 -0.97 2.59; Zn -1.04 -1.30 2.41; O -2.30 0.15 1.85; O 2.87 0.27 0.81; O -1.36 2.63 -0.76; In 3.01 0.98 -1.15; O 0.06 -1.46 -3.11", "its_own_atoms'_wavenumbers_cm⁻¹": [557, 232, 152], "formation_energy_eV": {"r²SCAN": -0.86, "HSE06": -0.59, "DD-PBE0": -0.13, "HISS": -0.23, "HSE06, relaxed": -0.56}, "of_which_the_images'_correction_in_r²SCAN_eV": 0.12, "to_add_for_a_free_energy_eV": {"against": "1 bar of F₂ and 0.2 bar of O₂", "100 °C": -0.07}}, {"charge": "−1", "starting_structures": "45, of which 29 shared their charge with a band, or had no bond to hold it", "it_is": "a fluoride ion, with two electrons trapped near it", "its_anions": [{"atom": "F", "its_metals_(and_how_many_O_each_has)": "Zn at 2.17 Å (3 O), In at 2.18 Å (5 O), Ga at 2.22 Å (4 O)", "Bader_charge_e": -0.8}], "trapped_electrons": {"of_the_highest_filled_level": "Ga with 3 O has 30% (and gains 0.88 e), Zn with 3 O has 15% (and gains 0.22 e)", "closest_of_those_metals": "Ga–Zn at 2.54 Å, against 3.27 in the perfect film"}, "from_the_chosen_site_Å": 2.06, "film's_change": {"furthest_move": "O by 0.49 Å"}, "atoms_within_3.5_Å_xyz": "F 0.00 0.00 0.00; Zn -1.44 -1.07 1.21; In 1.73 0.72 1.12; Ga 0.77 -2.02 -0.50; O -1.05 -2.19 -0.58; O 2.12 -1.28 0.55; O 0.15 2.14 1.55; O 2.30 1.25 -0.93; O 1.41 -1.39 -2.19; Ga -1.16 1.08 2.54; O -0.32 2.73 -1.37; O -0.46 -2.55 2.06; Ga -1.13 3.12 0.28; Ga 2.69 -0.07 -2.11", "its_own_atoms'_wavenumbers_cm⁻¹": [366, 266, 213], "trapped_electrons'_Kohn–Sham_level_from_the_conduction_edge_eV": {"r²SCAN": -0.63, "HSE06": -1.3, "DD-PBE0": -2.3, "HISS": -1.84, "HSE06, relaxed": -1.33}, "formation_energy_eV": {"r²SCAN": 0.22, "HSE06": 0.05, "DD-PBE0": -0.38, "HISS": -0.11, "HSE06, relaxed": 0.03}, "of_which_the_images'_correction_in_r²SCAN_eV": 0.12, "to_add_for_a_free_energy_eV": {"against": "1 bar of F₂ and 0.2 bar of O₂", "100 °C": -0.07}}], "between_the_charges'_forms_in_r²SCAN_Å": {"+1 and −1": 2.6}, "levels_from_the_conduction_edge_eV": {"(+1/−1)": {"r²SCAN": 0.54, "HSE06": 0.32, "DD-PBE0": -0.13, "HISS": 0.06, "HSE06, relaxed": 0.29}}, "stablest_of_these_charges_at_the_conduction_edge,_before_any_hop": {"r²SCAN": "+1", "HSE06": "+1", "DD-PBE0": "−1", "HISS": "+1", "HSE06, relaxed": "+1"}, "those_methods_agree_on_it": false, "formation_energy_of_this_site's_bare_vacancy,_before_any_settling_elsewhere,_by_charge_eV": {"+2": {"r²SCAN": 4.02, "HSE06": 4.44, "DD-PBE0": 5.49, "HISS": 5.55, "HSE06, relaxed": 4.5}, "0": {"r²SCAN": 2.99, "HSE06": 2.81, "DD-PBE0": 2.91, "HISS": 3.22, "HSE06, relaxed": 2.81}}, "energy_of_filling_it_from_½F₂,_with_electrons_at_the_conduction_edge_eV": {"from charge 0 to +1": {"r²SCAN": -3.85, "HSE06": -3.4, "DD-PBE0": -3.04, "HISS": -3.45, "HSE06, relaxed": -3.37}, "from charge +2 to +1": {"r²SCAN": -4.88, "HSE06": -5.03, "DD-PBE0": -5.62, "HISS": -5.78, "HSE06, relaxed": -5.06}}, "if_it_parts_into_that_vacancy_and_a_distant_ion": {"added_ions_compared_in_this_cell": 2, "formation_energy_of_the_lowest_at_−1_eV": {"r²SCAN": -3.44, "HSE06": -3.45, "DD-PBE0": -4.04, "HISS": -4.2, "HSE06, relaxed": -3.49}, "its_sum_with_the_neutral_vacancy's_eV": {"r²SCAN": -0.44, "HSE06": -0.64, "DD-PBE0": -1.13, "HISS": -0.98, "HSE06, relaxed": -0.67}, "that_sum_over_the_searched_form_at_−1_eV": {"r²SCAN": -0.66, "HSE06": -0.69, "DD-PBE0": -0.75, "HISS": -0.87, "HSE06, relaxed": -0.7}, "level_(+1/−1)_with_that_sum,_from_the_conduction_edge_eV": {"r²SCAN": 0.21, "HSE06": -0.02, "DD-PBE0": -0.5, "HISS": -0.38, "HSE06, relaxed": -0.06}}, "notes": ["At charge −1 the ion lies 2.1 Å from its site, so that form may be better seen as an added ion near a neutral vacancy.", "In r²SCAN, HSE06, HISS and relaxed HSE06 it's a shallow donor here, unless the ion can leave its site behind, and this form at −1 is at most metastable."], "note_on_the_runs": "A run of rough relaxations has up to four, with the time of all and the steps of the longest.", "run_times": ["rough r²SCAN relaxations of a search, in our DFT code, 23 runs (168 atoms): 147 to 3,895 s each on 4 vCPUs (AMD EPYC, Intel Xeon).", "relaxations with a learned potential, and not DFT (168 atoms): 6 s on one shared H100.", "r²SCAN relaxation and single point, in our DFT code, 4 runs (168 atoms): 182 to 644 s each on 8 vCPUs (AMD EPYC, Intel Xeon).", "single points in HSE06, DD-PBE0, HISS, with the search for lower states, in our DFT code, 2 runs (168 atoms): 46 to 93 s each on one H100.", "HSE06 relaxation and single point, in our DFT code, 2 runs (168 atoms): 29 to 30 s each on one H100.", "r²SCAN force constants by finite differences, in our DFT code, 3 runs (168 atoms): 217 to 276 s each on 8 vCPUs (AMD EPYC, Intel Xeon).", "the molecule F₂ in each method, with its modes, in our DFT code (2 atoms): 341 s on 8 vCPUs (Intel Xeon).", "the molecule O₂ in each method, in our DFT code (2 atoms): 68 s on one H200.", "rough r²SCAN relaxations of a search, in our DFT code (168 atoms): 69 s on 8 vCPUs (AMD EPYC).", "single points in HSE06, DD-PBE0, HISS, with the search for lower states, in our DFT code (168 atoms): 50 s on one H200.", "HSE06 relaxation and single point, in our DFT code (168 atoms): 25 s on one H200.", "single points in r²SCAN, HSE06, DD-PBE0, HISS, with the search for lower states, in our DFT code (168 atoms): 118 s on one H200.", "single points in HSE06, with the search for lower states, in our DFT code (168 atoms): 45 s on one H100."]}